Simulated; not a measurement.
{"formula": "HfCoSb", "space_group": "F-43m", "property": "the elastic constants, and the bulk, shear and Young's moduli", "method": {"name": "small strains, starting from the crystal as relaxed in r²SCAN", "program": "our DFT code", "run_in": "r²SCAN", "as_run": ["Our DFT code strained the relaxed crystal, in r²SCAN."], "in_general": "The cell is strained slightly along each independent direction, its atoms are relaxed, and the elastic constants are read from the stresses, in the ground state's own method and magnetic order. The moduli are Hill's means for a dense polycrystal at 0 K. They say how a perfect crystal gives at first, and nothing of when it yields or breaks. Our DFT code, VASP or ABINIT gives the forces and stresses, and our own scripts fit the constants to them. Outside our DFT code they also relax the atoms, and they correct VASP's stress for its cutoff."}, "notes": ["Our DFT code strained the relaxed crystal, in r²SCAN."], "values": {"bulk_modulus_in_GPa": 153, "shear_modulus_in_GPa": 92, "Young's_modulus_in_GPa": 229}, "structure": {"cell": {"a": 6.028}, "sites": [["Hf", "4a", 0, 0, 0], ["Co", "4c", 0.25, 0.25, 0.25], ["Sb", "4b", 0.5, 0.5, 0.5]], "relaxed_in": "r²SCAN", "starting_structure": "a calculated one from the Open Quantum Materials Database"}, "notes_on_the_results": {"notes": ["Elastic constants in GPa (atoms relaxed under strains of about 1%): C₁₁ = 301, C₁₂ = 79.1, C₄₄ = 80.5.", "A polycrystal, by Hill's mean: bulk modulus 153 GPa, shear modulus 91.5 GPa, Young's modulus 229 GPa, Poisson's ratio 0.25."]}, "run_times": {"this_calculation": ["Our DFT code, r²SCAN relaxation in a fixed cell for the elastic constants, 2 runs (3 atoms, 7×7×7 k-mesh): 8 s (3 steps) and 8 s (4 steps) on 4 vCPUs (AMD EPYC)."]}}